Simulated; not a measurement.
{"material": "amorphous Si₂N₂O", "defect": "Ge in place of Si", "method": "These results are calculated by density functional theory, in the hybrid HSE06 unless a key names another functional. The film is modelled by 6 periodic cells, with no surface, which were chosen from 32 for a low energy, a wide gap and few dangling bonds. First the learned potential PET-MAD-S 1.6 quenched 1 from the melt at about 60 K/ps, with springs to keep hot anions from pairing; learned NEP potentials quenched 5 from the melt at about 4 K/ps and a chosen density, with springs against gas molecules, and the learned PET-MAD-S 1.6 annealed those. r²SCAN then aged each by keeping whichever of over 100 local disturbances lowered it, and r²SCAN+rVV10 relaxed it to zero stress. Plain r²SCAN then relaxed its atoms once more. Each site is a random Si atom of a cell. The film only relaxes about the defect, and isn't melted or annealed with it, so an impurity that was there during growth may be bonded otherwise. Our plane-wave PAW DFT code relaxed each charge at fixed volume and spin, first in r²SCAN (500 eV) from distorted starts and from the neighbouring charges' structures, and then in HSE06 (450 eV) from the best of those, at the k-point (¼, ¼, ¼), with Γ too for the band edges. Spin–orbit coupling and zero-point motion are left out. Charged cells have Kumagai and Oba's correction, and vertical levels that of Gake et al., both in our own code, with the film's dielectric constants from perturbation theory in r²SCAN, at Γ in one to three of its cells.", "known_error": "In our tests, mostly on vacancies, H and main-group guests in oxides and nitrides, a site's thermodynamic level in HSE06 moved by 0.05 eV in VASP at the same structures (root mean square), by 0.2 in a cell four times as large, and by 0.2 with 60% more starts, which moved a mean of six sites by 0.1. Most hardly moved, and a few by 1 eV or more. Those starts moved HSE06's vertical levels by 0.4 eV, and formation energies in both HSE06 and r²SCAN by 0.2, apart from two sites in Si₃N₄. Where we compared them, HSE06's gaps of such cells lay from about 1.5 eV under measured ones (SiO₂ and AlN) to about 1 over (Nb₂O₅), so whether a level near an edge is in a real film's gap isn't settled.", "check_against_measurements": "We found no measured level of an identified defect in an amorphous nitride. In HSE06, eleven vertical levels in amorphous oxides were 0.9 eV from measured absorption, photoemission and detrapping energies (root mean square), which misses our bar of 0.6, though an absorption also has the attraction that these leave out. The error in a change was 1.2 eV, against 2.1 for predicting none. HSE06's thermodynamic levels in two silicate glasses failed against redox potentials in melts: under 80% of pairs were in order, and changes were worse than predicting none. A melt compensates each charge and these cells don't, and the errors follow the defect's charge, by about 1 eV for each unit.", "definitions": "A level is the Fermi level at which two relaxed charges are equal in energy, whatever barrier lies between them. A vertical level keeps the atoms of its first charge, and has no attraction between electron and hole. Each method's edges are its own highest filled and lowest empty levels of the same cell with nothing added. They can be tail states, and they and the film's own traps can lie on the miscoordinated atoms that a fast quench leaves. U is the level at which a charge gains an electron less that at which it loses one. It is given only at sites where every carrier is on or beside the defect, and the spin on the Ge changes in both steps with no bond between anions made or broken, so its mean needn't be the difference of the mean levels. A carrier counts as spread if under about half of it lies in a sphere of 15 atoms' volume. So small a cell can't hold a shallow, hydrogen-like state. A state with no unpaired electron is spin-restricted. Each method has its own state of each charge, which is the lowest that it found, except that one with a spread carrier has to be 0.7 eV lower to count, and one with a carrier trapped elsewhere 0.5 eV. Charges that weren't tried can be lower, as the film itself can trap further carriers. A bond is any contact within 0.45 Å of the covalent radii's sum that no third atom bridges at over 80°. Formation energies have the Fermi level at the method's own valence edge, and exchange atoms with Ge and Si. They leave out what the glass itself gained, where undoing the defect shows a gain. If the Ge held all the change, its formal valence would be the charge plus 4. An atom's spin or share is that in its Voronoi cell.", "charges_tried": ["+1", "0", "−1", "−2"], "site": "6 of 6", "place_angstrom": [2.38, 5.04, 5.22], "bonds_of_the_Si_that_was_there_in_r2scan": "N at 1.71, N at 1.71, N at 1.73, O at 1.75 Å", "the_host_cells_atoms_by_number_of_bonds_in_r2scan": {"N": {"3": 44}, "O": {"2": 20, "3": 2}, "Si": {"4": 42, "5": 2}}, "structure_before_relaxing_made_from_the_r2scan_host": {"lattice_angstrom": [[10.602, 0.083, -0.054], [0.084, 11.062, -0.032], [-0.054, -0.032, 10.816]], "positions_angstrom": {"N1": [1.18, 4.73, 6.43], "N2": [1.58, 5.72, 3.87], "N3": [7.95, 3.45, 2.6], "N4": [6.39, 2.63, 0.89], "N5": [0.71, 10.54, 4.69], "N6": [7.68, 6.04, 6.36], "N7": [5.09, 1.87, 3.32], "N8": [0.5, 0.35, 10.41], "N9": [1.75, 10.67, 7.6], "N10": [3.73, 3.99, 5.15], "N11": [10.57, 3.55, 3.62], "N12": [10.17, 7.51, 6.52], "N13": [0.47, 1.92, 6.33], "N14": [1.13, 6.64, 10.46], "N15": [5.77, 1.3, 9.47], "N16": [9.42, 2.08, 1.14], "N17": [5.32, 9.5, 9.59], "N18": [10.58, 5.58, 1.64], "N19": [3.13, 9.51, 5.32], "N20": [6.38, 7.42, 2.72], "N21": [7.07, 0.59, 7.64], "N22": [2.62, 10.17, 10.61], "N23": [6.09, 7.38, 8.45], "N24": [8.04, 8.15, 4.47], "N25": [5.72, 9.97, 3.44], "N26": [0.22, 8.9, 9.09], "N27": [7.38, 8.5, 0.16], "N28": [8.34, 10.9, 10.56], "N29": [8.08, 9.09, 7.98], "N30": [3.73, 8.57, 7.42], "N31": [8.54, 4.3, 10.58], "N32": [3.04, 10.73, 2.77], "N33": [9.77, 10.49, 6.89], "N34": [2.86, 6.34, 1.61], "N35": [1.71, 4.02, 0.22], "N36": [4.87, 0.29, 1.04], "N37": [4.46, 8.61, 1.33], "N38": [9.27, 6.07, 4.09], "N39": [8.59, 10.11, 2.65], "N40": [3.58, 7.42, 9.87], "N41": [3.68, 2.65, 10.72], "N42": [8.71, 1.93, 9.42], "N43": [9.44, 1.37, 3.97], "N44": [8.12, 6.32, 1.61], "O45": [0.46, 10.69, 2.09], "O46": [4.87, 2.58, 7.28], "O47": [5.35, 7.4, 5.78], "O48": [2.03, 2.79, 8.4], "O49": [5.41, 4.29, 3.02], "O50": [7.57, 10.56, 5.29], "O51": [3.0, 5.02, 9.05], "O52": [4.33, 0.14, 7.2], "O53": [5.16, 5.25, 7.16], "O54": [7.67, 3.92, 7.96], "O55": [6.46, 3.69, 5.6], "O56": [5.51, 6.3, 0.45], "O57": [1.63, 7.01, 8.02], "O58": [2.65, 6.65, 5.86], "O59": [9.03, 3.58, 5.77], "O60": [1.61, 8.43, 3.27], "O61": [1.81, 1.58, 1.53], "O62": [2.93, 3.52, 2.62], "O63": [3.9, 7.56, 3.81], "O64": [10.26, 3.92, 8.35], "O65": [10.0, 8.79, 0.72], "O66": [9.3, 6.73, 10.06], "Si67": [0.99, 6.46, 6.71], "Si68": [0.83, 3.27, 7.41], "Si69": [1.46, 5.56, 0.87], "Si70": [4.6, 0.22, 2.77], "Si71": [0.49, 0.11, 6.39], "Si72": [4.19, 3.35, 3.59], "Si73": [10.58, 5.25, 3.33], "Si74": [7.97, 6.9, 3.22], "Si75": [5.02, 3.87, 6.34], "Si76": [5.09, 8.48, 2.91], "Si77": [1.33, 10.3, 9.33], "Si78": [4.08, 7.1, 0.64], "Si79": [2.56, 2.9, 1.18], "Si80": [10.09, 2.6, 5.0], "Si81": [8.82, 3.58, 9.04], "Si82": [7.42, 0.81, 9.34], "Si83": [8.55, 9.61, 0.88], "Si84": [2.66, 3.58, 9.68], "Si85": [7.76, 4.31, 6.38], "Si86": [2.15, 9.88, 3.95], "Si87": [10.47, 7.86, 10.28], "Si88": [4.6, 8.18, 8.77], "Si89": [8.03, 3.11, 0.84], "Si90": [3.24, 10.12, 6.94], "Si91": [9.8, 8.94, 7.67], "Si92": [5.43, 1.14, 7.81], "Si93": [4.38, 9.95, 0.17], "Si94": [8.05, 10.49, 6.83], "Si95": [1.72, 11.09, 1.07], "Si96": [9.41, 2.57, 2.75], "Si97": [3.81, 7.97, 5.78], "Si98": [6.9, 8.67, 9.28], "Si99": [6.31, 2.99, 2.57], "Si100": [2.34, 6.48, 9.31], "Si101": [8.84, 7.02, 5.48], "Si102": [10.1, 10.91, 3.35], "Si103": [6.14, 6.57, 6.96], "Si104": [2.43, 7.05, 3.11], "Si105": [5.16, 1.74, 0.12], "Si106": [7.42, 9.69, 3.92], "Si107": [9.22, 5.72, 0.52], "Si108": [6.75, 7.16, 1.07], "Si109": [9.57, 1.02, 10.62], "Ge110": [2.38, 5.04, 5.22]}}, "gap_in_hse06_ev": 4.62, "gap_in_r2scan_ev": 3.67, "levels": [{"charges": "+1/0", "above_valence_edge_in_hse06_ev": 1.05, "below_conduction_edge_in_hse06_ev": 3.57, "above_valence_edge_in_r2scan_ev": 0.48, "notes_on_hse06": ["Here a carrier lies mainly on the film's atoms beyond the defect's first neighbours at charge +1, in a trap that the film has anyway or that the defect made."]}, {"charges": "0/−1", "above_valence_edge_in_hse06_ev": 2.79, "below_conduction_edge_in_hse06_ev": 1.83, "above_valence_edge_in_r2scan_ev": 2.09}, {"charges": "−1/−2", "above_valence_edge_in_hse06_ev": 3.26, "below_conduction_edge_in_hse06_ev": 1.36, "above_valence_edge_in_r2scan_ev": 2.62}], "vertical_levels": [{"from_charge": "0", "to_charge": "−1", "above_valence_edge_in_hse06_ev": 5.14, "below_conduction_edge_in_hse06_ev": -0.52, "notes_on_hse06": ["Here it lies within the conduction band."]}, {"from_charge": "−1", "to_charge": "0", "above_valence_edge_in_hse06_ev": 1.25, "below_conduction_edge_in_hse06_ev": 3.37}, {"from_charge": "−1", "to_charge": "−2", "above_valence_edge_in_hse06_ev": 4.62, "below_conduction_edge_in_hse06_ev": 0.0, "notes_on_hse06": ["Here it lies within the conduction band."]}, {"from_charge": "−2", "to_charge": "−1", "above_valence_edge_in_hse06_ev": 1.82, "below_conduction_edge_in_hse06_ev": 2.8}], "u_by_charge_in_hse06_ev": {"−1": 0.47}, "states_in_hse06": [{"charge": "+1", "unpaired_electrons": 1, "carriers": "some trapped elsewhere in the film", "lowest_of_the_charges_tried_at_fermi_levels": "below 1.05 eV", "formation_energy_in_r2scan_ev": 2.1, "correction_included_in_hse06_ev": 0.3, "bonds_of_the_added_Ge": "N at 1.79, N at 1.81, N at 1.82, O at 1.94 Å", "atoms_with_most_spin": [{"atom": "N32", "spin": 0.79, "from_the_added_atom_angstrom": 5.4, "bonds": "Si at 1.71, Si at 1.72 Å"}], "unpaired_electrons_tried_in_either_method": [1], "starts": {"HSE06": 3, "r²SCAN": 14}, "largest_force_ev_per_angstrom": 0.024, "relaxed_positions_of_atoms_that_moved_over_0.15_angstrom": {"N7": [5.3, 1.88, 3.34], "N8": [0.42, 0.39, 10.23], "N10": [3.84, 3.87, 5.14], "N32": [3.31, 10.91, 3.31], "N42": [8.56, 1.99, 9.5], "O61": [2.02, 1.42, 1.52], "O62": [3.0, 3.39, 2.69], "Si70": [4.82, 0.27, 2.85], "Si95": [1.52, 11.17, 0.78], "Ge110": [2.38, 4.9, 5.15]}}, {"charge": "0", "unpaired_electrons": 0, "lowest_of_the_charges_tried_at_fermi_levels": "above 1.05 eV and below 2.79 eV", "formation_energy_in_r2scan_ev": 2.58, "bonds_of_the_added_Ge": "N at 1.79, N at 1.80, N at 1.82, O at 1.94 Å", "unpaired_electrons_tried_in_either_method": [0], "starts": {"HSE06": 1, "r²SCAN": 14}, "largest_force_ev_per_angstrom": 0.032, "relaxed_positions_of_atoms_that_moved_over_0.15_angstrom": {"N10": [3.8, 3.85, 5.15]}}, {"charge": "−1", "unpaired_electrons": 1, "carriers": "on or beside the defect", "lowest_of_the_charges_tried_at_fermi_levels": "above 2.79 eV and below 3.26 eV", "formation_energy_in_r2scan_ev": 4.66, "correction_included_in_hse06_ev": 0.19, "bonds_of_the_added_Ge": "N at 1.87, N at 1.88, N at 1.90 Å", "atoms_with_most_spin": [{"atom": "Ge110", "spin": 0.5}, {"atom": "N10", "spin": 0.12, "from_the_added_atom_angstrom": 1.9, "bonds": "Si at 1.69, Si at 1.70, Ge at 1.88 Å"}], "unpaired_electrons_tried_in_either_method": [1], "starts": {"HSE06": 1, "r²SCAN": 15}, "largest_force_ev_per_angstrom": 0.025, "relaxed_positions_of_atoms_that_moved_over_0.15_angstrom": {"N10": [3.85, 3.85, 5.13], "O58": [2.45, 6.99, 5.69], "Si67": [1.12, 6.47, 6.54], "Si104": [2.4, 7.02, 3.26], "Ge110": [2.01, 4.2, 4.9]}}, {"charge": "−2", "unpaired_electrons": 0, "carriers": "on or beside the defect", "lowest_of_the_charges_tried_at_fermi_levels": "above 3.26 eV", "formation_energy_in_r2scan_ev": 7.28, "correction_included_in_hse06_ev": 0.9, "bonds_of_the_added_Ge": "N at 1.93, N at 1.95, N at 2.01, Si at 2.62 Å", "unpaired_electrons_tried_in_either_method": [0, 2], "starts": {"HSE06": 1, "r²SCAN": 30}, "largest_force_ev_per_angstrom": 0.025, "relaxed_positions_of_atoms_that_moved_over_0.15_angstrom": {"N1": [1.21, 4.73, 6.61], "N2": [1.44, 5.65, 3.92], "N10": [3.87, 3.86, 5.14], "N11": [10.42, 3.63, 3.42], "N19": [3.23, 9.64, 5.32], "O46": [5.02, 2.62, 7.31], "O58": [2.49, 7.0, 5.67], "O59": [9.18, 3.68, 5.72], "O64": [10.28, 3.87, 8.5], "Si67": [1.18, 6.45, 6.55], "Si80": [10.31, 2.72, 4.94], "Si104": [2.4, 6.98, 3.34], "Ge110": [1.94, 4.02, 4.97]}}]}